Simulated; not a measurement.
{"formula": "Nb3TeI7", "space_group": "P3m1", "property": "piezoelectric response", "method": {"name": "r²SCAN+rVV10, from the Berry phases and stresses of strained cells, the Born charges and the vibrations at Γ, at 0 K, with the response to a field in r²SCAN", "program": "dft", "known_error": "In our tests of r²SCAN on three crystals like wurtzite, d₃₃ was 2 to 20% from the measured one, and a soft crystal's coefficients, or those whose electrons' and atoms' parts largely cancel, can be much further off."}, "notes": ["The coefficients are the independent ones of one domain, in Voigt's notation, with x along a and y in the plane of a and b. e is for a held strain, and d for a free crystal. Both change sign in the inverted crystal.", "The values leave out spin–orbit coupling."], "caution": "Some of these results are doubtful; see the notes after them.", "structure": {"cell": {"a": 7.67, "c": 6.949}, "sites": [["Nb", "3d", 0.132, 0.868, 0], ["Te", "1a", 0, 0, 0.2971], ["I", "1b", "1/3", "2/3", 0.7865], ["I", "3d", 0.5012, 0.4988, 0.2229], ["I", "3d", 0.8309, 0.1691, 0.7363]], "relaxed_in": "r²SCAN+rVV10", "starting_structure": "a calculated one from the Materials Project"}, "values": {"largest_longitudinal_e_C_per_m2": 0.25, "largest_longitudinal_d_pC_per_N": 8.3, "largest_shear_d_pC_per_N": 7.8, "size_of_hydrostatic_d_pC_per_N": 6.7, "largest_longitudinal_g_mV_m_per_N": 121, "largest_thickness_coupling_k2_percent": 2.9, "largest_shear_thickness_coupling_k2_percent": 2.0, "largest_clamped_film_e31f_C_per_m2": 0.17, "largest_harvesting_figure_GPa": 0.32, "e_C_per_m2": {"e15": 0.03, "e22": 0.13, "e31": -0.02, "e33": 0.25}, "d_pC_per_N": {"d15": 4.1, "d22": 2.0, "d31": -0.8, "d33": 8.2}, "elastic_constants_GPa": {"C11": 89.2, "C12": 23.5, "C13": 8.1, "C33": 32.2, "C44": 8.5, "C14": 1.5}}, "ground_state": {"method": "r²SCAN+rVV10", "program": "dft", "energy_above_hull_meV_per_atom": 0, "magnetic_order": "none"}, "notes_on_the_results": {"notes": ["The longitudinal e is largest in size along c, at +0.25 C/m². Of that, +0.26 comes from the electrons with the atoms held, and −0.01 from the atoms' shifts.", "A plate's most nearly longitudinal thickness vibration has a coupling k² of up to 2.9%, with the plate's normal along c. Along it, the static permittivity with the cell held is 7.4, and the stiffness against stretching is 32 GPa. A shear thickness vibration's k² is up to 2.0%, with the normal along (x, y, z) = (0.00, −0.55, 0.83). Its motion is along (x, y, z) = (0.00, 0.50, 0.86), with an e of 0.18 C/m² in size and a stiffness at zero field of 20.3 GPa. The static permittivity along that normal is 8.5.", "In a film that its substrate holds in the plane, the transverse coefficient e₃₁,f, which is the charge on its faces for a stretch in the plane, is up to 0.17 C/m² in size, with the film's normal along (x, y, z) = (0.00, 0.95, 0.30). With that normal, e₃₁,f is −0.17 C/m² for a stretch along (x, y, z) = (1.00, 0.00, 0.00), against +0.03 for one across that. Of the −0.17, −0.12 comes from the electrons with the atoms held, and −0.05 from the atoms' shifts, to which the vibration at 56 cm⁻¹ (98% I, by kinetic energy) gives −0.10. The harvesting figure e₃₁,f²/ε is up to 0.32 GPa, with the normal along (x, y, z) = (0.00, 0.89, 0.46), where the film's relative permittivity is 10.3.", "In size, the largest longitudinal d is 8.3 pC/N, along c. The largest voltage coefficient g of a plate with electrodes on its faces, which is d over the free crystal's permittivity, both along its normal, is 121 mV m/N, along c. The largest shear coefficient of any cut is 7.8 pC/N in size, with the field along (x, y, z) = (0.00, −0.73, 0.69), and the shear in a plane that contains the field. The hydrostatic coefficient, which is the polarisation that an equal pressure on all sides gives, is 6.7 pC/N in size. For a field along the polar axis, in whichever sense gives the larger result, the least of the three principal strain coefficients is −0.8 pC/N. That is no further from zero than its error of 0.8 pC/N, so its sign isn't settled.", "The remaining notes are on the crystal's structure and ground state.", "At its size, the gap in r²SCAN+rVV10 is typically 20 to 40% too narrow, by our tests, and can be under half the real one."]}, "run_times": {"this_property": ["r²SCAN+rVV10 finite-difference Γ-point phonons with their ground state (11 atoms, 150 k-points): 4.2 min on 16 vCPUs (AMD EPYC).", "r²SCAN DFPT permittivity and Born charges with their ground state (11 atoms, 150 k-points, further k-points of its own for the field's response): 5 s on one H100 GPU.", "r²SCAN+rVV10 single point with Berry-phase polarisation, 5 runs (11 atoms, 252 k-points): 22 to 47 s each on 16 vCPUs (Intel Xeon), summing to 2.9 min.", "Together these used 1.9 vCPU-hours and 5 s of an H100."]}}